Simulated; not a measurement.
{"formula": "BaLa4Cu5O12", "space_group": "P4/m", "property": "band gap and magnetic moments under pressure", "method": {"name": "r²SCAN, from cells of slightly less and more volume with the shape and atoms relaxed, at 0 K", "program": "dft", "known_error": "In our tests of r²SCAN on nine mostly stiff crystals without moments, the gap's dE/d ln V was on average 1.0 eV from the measured one and its dE/dP 7 meV per GPa, though a soft crystal's error per GPa can be many times that, and those tests say nothing of a magnet's slopes."}, "notes": ["The remaining notes are on the crystal's structure and ground state.", "r²SCAN binds monovalent Cu in oxides too weakly against divalent Cu and the metal, by about 0.1 eV for each Cu atom in our test against measurement. So it makes Cu₂O unstable against CuO and Cu, though the real one is stable.", "r²SCAN can choose the wrong magnetic order, or give one to a crystal that really has none."], "caution": "The crystal's structure or ground state is in some doubt; see the notes after the results.", "structure": {"cell": {"a": 8.661, "c": 3.846}, "sites": [["Ba", "1a", 0, 0, 0], ["La", "4j", 0.2022, 0.3733, 0], ["Cu", "1d", 0.5, 0.5, 0.5], ["Cu", "4k", 0.0945, 0.6688, 0.5], ["O", "4j", 0.0901, 0.6533, 0], ["O", "4k", 0.1046, 0.2334, 0.5], ["O", "4k", 0.2881, 0.5558, 0.5]], "relaxed_in": "r²SCAN", "starting_structure": "a calculated one from the Materials Project"}, "values": {"gap_slope_with_pressure_meV_per_GPa": -12.4, "gap_slope_with_log_volume_eV": 1.61, "least_direct_gap_slope_with_log_volume_eV": 1.53, "log_moment_slope_with_log_volume": 0.67, "hydrostatic_bulk_modulus_GPa": 130}, "ground_state": {"method": "r²SCAN", "program": "dft", "energy_above_hull_meV_per_atom": 6, "band_gap_eV": 0.64, "magnetic_order": "antiferromagnetic"}, "notes_on_the_results": {"notes": ["With 2% less and more volume (steps of 0.02 in ln V), and the shape and atoms relaxed, in the same magnetic order, the pressure changes by +2.74 and −2.48 GPa, which is a bulk modulus of 130 GPa. Each 1% of volume changes a by 0.38% and c by 0.24%.", "The r²SCAN gap changes by −34 meV when squeezed and by +31 meV when stretched, so dE/d ln V is 1.61 eV and dE/dP is −12.4 meV per GPa.", "The least direct gap changes by −33 meV when squeezed and by +28 meV when stretched, so its dE/d ln V is 1.53 eV and its dE/dP is −11.7 meV per GPa.", "The integral of the spin density's size, which is 0.15 μB per atom, changes by −1.39% when squeezed and by +1.27% when stretched, so d ln m/d ln V is 0.67.", "The remaining notes are on the crystal's structure and ground state.", "Without a U, the gap in r²SCAN of a compound with moments on an open d shell can be several times too narrow."]}, "run_times": {"this_property": ["r²SCAN relaxation in a fixed cell, 5 runs (44 atoms, 72 k-points, spin-polarised): from 37 s (1 step) to 74 s (5 steps) on 16 vCPUs, summing to 4.2 min.", "r²SCAN single point with band energies, 3 runs (44 atoms, 72 k-points, bands at 29 k-points, spin-polarised): 45 to 69 s each on 16 vCPUs (AMD EPYC), summing to 2.8 min.", "Together these used 1.9 vCPU-hours."]}}